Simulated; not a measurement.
{"formula": "Zr5Al4", "space_group": "P6_3/mcm", "property": "electron–phonon coupling and superconductivity", "method": {"name": "An attempt at harmonic phonons and their coupling to the electrons by linear response in r²SCAN, without spin–orbit coupling", "program": "dft", "known_error": "In our tests, several metals that have been made had an imaginary phonon in PBEsol, and of the 48 that didn't, three had one in r²SCAN."}, "values": {"electron_phonon_coupling_lambda": null, "superconducting_temperature_K": null}, "structure": {"cell": {"a": 8.441, "c": 5.794}, "sites": [["Zr", "4d", "1/3", "2/3", 0], ["Zr", "6g", 0.2902, 0, 0.25], ["Al", "2b", 0, 0, 0], ["Al", "6g", 0.63, 0, 0.25]], "relaxed_in": "r²SCAN", "starting_structure": "a calculated one from the Materials Project"}, "ground_state": {"method": "r²SCAN", "program": "dft", "energy_above_hull_meV_per_atom": 64, "magnetic_order": "none"}, "notes_on_the_results": {"notes": ["No value is given. In r²SCAN it has an imaginary harmonic phonon, of 7.6i meV at q = (0.5, 0, 0) in the reciprocal axes of the cell that is given. The crystal may distort, or be held by its atoms' own motion, or the functional may be wrong. In that phonon, Zr has 52% of the atoms' mean square displacement and Al 48%. That displacement is 100% in the plane of a and b. Of the mean square motion between Zr and its nearest neighbours (Al and Zr), 5% is along the bonds and the rest across them."]}, "run_times": {"this_property": ["r²SCAN single point (18 atoms, 36 k-points): 10 s on 4 vCPUs (AMD EPYC).", "r²SCAN single point (18 atoms, 324 k-points): 8 s on 16 vCPUs (AMD EPYC).", "r²SCAN relaxation (18 atoms, 175 k-points, 4 steps): 9 s on 16 vCPUs (AMD EPYC).", "r²SCAN DFPT electron–phonon coupling with its ground state, Boltzmann resistivity and Eliashberg equations, stopped early after an imaginary phonon (18 atoms, 6×6×6 k-mesh, 2×2×2 q-mesh): 3.8 min on 60 vCPUs (Intel Xeon).", "Together these used 3.9 vCPU-hours."]}}